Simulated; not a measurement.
{"formula": "CdCON2H4Cl2", "space_group": "P-1", "property": "point defect", "of": {"defect": "S on N's site", "site_is_one_of": [["N", "2i", 0.2288, 0.8386, 0.4151], ["N", "2i", 0.4802, 0.0613, 0.8011]]}, "method": {"name": "HSE06 supercell at one k-point, with the atoms held where r²SCAN+rVV10 left them after a search in PBEsol, and corrected for its size", "program": "VASP 6.6.1, with our DFT code for the band gap and the permittivities, and pydefect 0.10.1 for the correction"}, "notes": ["Charges from +1 to −1 were calculated, in a supercell of 88 atoms whose images lie 10.4 Å apart. There, at one mean-value k-point, away from Γ, VASP relaxed twelve defect structures with PBEsol, and then, with r²SCAN+rVV10, the best at each charge that the defect held. A relaxation stops, often at its first step in the second functional, once it is predicted to gain under 4 meV more in the first or 8 meV in the second, and that gain is counted. One that runs out of steps may have up to 50 meV left. The size correction (after Kumagai and Oba) uses a static permittivity of 4.6 to 6.9 by axis.", "Only the nearest neighbours are listed, so longer bonds may be left out.", "The remaining notes are on the crystal's structure and ground state.", "The gap in r²SCAN+rVV10 is typically 20 to 30% too narrow, by our tests."], "caution": "Some of these results are doubtful; see the notes after them.", "structure": {"cell": {"a": 3.739, "b": 8.072, "c": 9.648, "alpha": 76.63, "beta": 85.81, "gamma": 83.45}, "sites": [["Cd", "2i", 0.2633, 0.3823, 0.1828], ["C", "2i", 0.3221, 0.9713, 0.3135], ["O", "2i", 0.2145, 0.1228, 0.3245], ["N", "2i", 0.2288, 0.8386, 0.4151], ["N", "2i", 0.4802, 0.0613, 0.8011], ["H", "2i", 0.0828, 0.8579, 0.5041], ["H", "2i", 0.3343, 0.7182, 0.4134], ["H", "2i", 0.3727, 0.182, 0.801], ["H", "2i", 0.3698, 0.964, 0.8697], ["Cl", "2i", 0.19, 0.695, 0.9894], ["Cl", "2i", 0.2933, 0.5015, 0.6816]], "relaxed_in": "r²SCAN+rVV10", "starting_structure": "a measured one from the Crystallography Open Database"}, "values": {"host_band_gap_eV": 5.25, "stable_charges": [1, -1], "transition_levels": [{"charges": "+1/-1", "above_valence_band_eV": 3.36, "below_conduction_band_eV": 1.89}]}, "ground_state": {"method": "r²SCAN+rVV10", "program": "our DFT code", "energy_above_hull_meV_per_atom": 11, "magnetic_order": "none"}, "notes_on_the_results": {"notes": ["VASP then ran HSE06 on three of the defect's structures and on the perfect cell, with the atoms held. Those are the states that were stable in r²SCAN or might become so, and the hybrid hasn't tested any other charge. The valence-band top is the perfect cell's highest level, moved by r²SCAN's step from its k-point to the true top, and the gap of 5.3 eV is HSE06's by our DFT code.", "As the Fermi level rises through the gap, the defect's charge goes from +1 to −1. (+1/−1) lies 3.36 eV above the valence-band top and 1.89 eV below the conduction-band bottom. It takes more than one electron at once (negative U), and there the charge 0 lies 0.51 eV higher.", "Counting from the valence-band top, the study from r²SCAN+rVV10's energies, in the same gap, has (+1/−1) at 3.26 eV.", "At a charge of +1, it has 2 H at 1.36 to 1.42 Å and 1 C at 1.87 Å, where N had 2 H at 1.01 Å and 1 C at 1.34 Å, and lies 0.5 Å off the site, and one H atom has moved 1.5 Å off its site. At a charge of −1, it has 1 H at 1.35 Å and 1 C at 1.76 Å, where N had 2 H at 1.01 Å and 1 C at 1.34 Å (of which 1 H is now 2.71 Å away), and one H atom has moved 2.2 Å away from the defect's site.", "At a charge of −1 at least one starting structure didn't settle, or rearranged the whole cell, and is left out. It didn't settle on every site, so a lower one may have been missed.", "HSE06 often makes so wide a gap too narrow, by a few tenths of an eV or, in the widest, by over 2 eV, so levels may lie further from one edge or both than is given, and one just inside the true gap may be missed."], "on_the_method": {"known_error": "Twenty donors' levels were 0.13 eV from measured ones on average, but the eight deeper than 0.1 eV were 0.3 off and the worst 1.2."}}, "run_times": {"this_property": ["Our DFT code, r²SCAN single point (22 atoms, 36 k-points): 17 s on 4 vCPUs (AMD EPYC).", "Our DFT code, r²SCAN single point (22 atoms, 144 k-points): 12 s on 16 vCPUs (AMD EPYC).", "Our DFT code, r²SCAN single point with band energies, 2 runs (22 atoms, 36 k-points): 7 s (bands at 29 k-points) and 14 s (bands at 131 k-points) on 16 vCPUs (AMD EPYC).", "Our DFT code, HSE06 single point with band energies (22 atoms, 20 k-points, bands at 2 k-points): 46 s on 16 vCPUs (AMD EPYC).", "Our DFT code, r²SCAN single point with band energies (22 atoms, 96 k-points, bands at 4 k-points): 9 s on 16 vCPUs (AMD EPYC).", "Our DFT code, r²SCAN DFPT Γ-point phonons, permittivity and Born charges with their ground state (22 atoms, 36 k-points, further k-points of its own for the field's response): 41 s on 16 vCPUs (AMD EPYC).", "pydefect, finite-size charge corrections, 15 runs: 2 to 3 s each on 4 vCPUs, summing to 36 s.", "Its runs, timed or not, include those on the perfect crystal, and the semilocal search for the defect's structures."]}}